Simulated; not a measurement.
{"formula": "Ca3La2Ru2", "space_group": "C2/m", "property": "plasma frequency and Fermi velocity", "method": {"name": "r²SCAN", "program": "The DFT code and BoltzTraP2 26.3.1", "known_error": "In our tests on 28 metals, its plasma frequencies missed the measured ones by 13% in the median and were mostly too high, most of all in the magnets Fe and FeSn, at 1.7 and 2.6 times the measured."}, "notes": ["BoltzTraP2 interpolated the bands from 264 irreducible k-points. The sums over the Fermi surface are at 300 K, without spin–orbit coupling. The plasma frequency is Drude's, unscreened. All electrons are taken to have one mean free path λ, which isn't calculated. Correlations that make electrons heavier are left out."], "structure": {"cell": {"a": 12.916, "b": 3.913, "c": 8.987, "beta": 111.94}, "sites": [["Ca", "2a", 0, 0, 0], ["Ca", "4i", 0.1253, 0, 0.4185], ["La", "4i", 0.3168, 0, 0.1918], ["Ru", "4i", 0.3044, 0, 0.794]], "relaxed_in": "r²SCAN", "starting_structure": "a calculated one from the Alexandria database"}, "values": {"plasma_frequency_eV": 2.54, "rms_fermi_velocity_1e5_m_per_s": 3.36, "resistivity_times_mean_free_path_1e-16_ohm_m2": 27.9, "lowest_plasma_frequency_eV": 1.96, "highest_plasma_frequency_eV": 2.9, "resistivity_times_mean_free_path_along_best_axis_1e-16_ohm_m2": 20.7, "resistivity_times_mean_free_path_along_worst_axis_1e-16_ohm_m2": 45.1}, "ground_state": {"method": "r²SCAN", "program": "dft", "energy_above_hull_meV_per_atom": 49, "magnetic_order": "none"}, "notes_on_the_results": {"notes": ["The plasma frequency is 2.90 eV along b, 2.66 at 10° from a and 1.96 at 10° from the normal to the ab plane, with a root mean square of 2.54. On their own k-mesh, these sums have 0.66 states per eV and atom at the Fermi level.", "The resistivity times λ is 20.7 × 10⁻¹⁶ Ω m² along b, 26.9 along [10−1] and 45.1 at 22° from [101], with a harmonic mean of 27.9."]}, "run_times": {"this_property": ["r²SCAN single point with band energies, 3 runs (7 atoms, 225 k-points): from 12 s (bands at 121 k-points) to 19 s (bands at 264 k-points) on 16 vCPUs (AMD EPYC), summing to 46 s.", "BoltzTraP2, band interpolation and Boltzmann transport, 2 runs (7 atoms, 4 bands): 2 s (121 irreducible k-points) and 3 s (264 irreducible k-points) on 4 vCPUs (Intel Xeon).", "Together these used 13 vCPU-minutes."]}}